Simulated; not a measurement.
{"formula": "FePd2Pt9", "space_group": "P4/mmm", "property": "magnetic ground state among collinear orders", "method": {"name": "r²SCAN", "program": "dft", "known_error": "On metals of V to Ni other than oxides and halides in our tests, it told rightly whether a magnet has a net moment or is an antiferromagnet in 82 of 96, made strong magnets' net moments 14% too large on average, and gave moments to 13 of 22 that have no magnetic order. Its competing phases and elements may have used any of our builds. Put on one zero, their energies agreed within 0.13 meV per atom in nine of ten, but about one magnetic run in fifty ended in another state."}, "notes": ["The moments are spins alone, and a site's is that within a sphere whose radius is about 0.4 of its atom's shortest bond.", "A label such as Pt1 counts that element's sites, in the structure's order.", "The values with spin–orbit coupling rest on a further run, with no atom moved and the spins started along c. All the others leave it out.", "r²SCAN puts the magnetic metals Cr, Fe and Co too low in energy beside many of their compounds, so one that has been made can seem unstable, most of all where that element is among its competing phases.", "Plain r²SCAN's moments in the antiferromagnetic metals that we tested were about right where the measured ones are large, but 1 to 2 μB too high where those are about 2 μB or less. Plain r²SCAN also gives moments, small or large, to many metals that have no magnetic order."], "caution": "Some of these results are doubtful; see the notes after them.", "values": {"magnetic_order": "antiferromagnetic", "kind_of_order_is_decided_in_this_method": true, "net_moment_μB_per_formula_unit": 0.0, "site_moments_μB": {"Fe": [3.57, -3.57], "Pd": [0.07, -0.07], "Pt1": [0.32, -0.32], "Pt3": [0.18, -0.18], "Pt4": [0.31, -0.31]}, "with_spin_orbit": {"sizes_of_spin_moments_μB": {"Fe": 3.55, "Pt": {"from": 0.0, "to": 0.29}}}, "without_it_on_the_same_k_points": {"sizes_of_spin_moments_μB": {"Fe": 3.58, "Pt": {"from": 0.0, "to": 0.32}}}, "list_of_orders": [{"order": "the ground state's order (spins opposed in none of the Fe–Fe pairs at 3.91 Å and all at 11.77 Å)", "energy_meV_per_magnetic_atom": -1.3}, {"order": "parallel spins", "energy_meV_per_magnetic_atom": 0}, {"order": "spins opposed in 1/4 of the Fe–Fe pairs at 3.91 Å and all at 11.77 Å", "energy_meV_per_magnetic_atom": 37}, {"order": "spins opposed in half of the Fe–Fe pairs at 3.91 Å and all at 11.77 Å", "energy_meV_per_magnetic_atom": 44}, {"order": "spins opposed in all of the Fe–Fe pairs at 3.91 Å and all at 11.77 Å", "energy_meV_per_magnetic_atom": 90}]}, "structure": {"cell": {"a": 3.911, "c": 11.77}, "sites": [["Fe", "1a", 0, 0, 0], ["Pd", "2g", 0, 0, 0.3318], ["Pt", "1c", 0.5, 0.5, 0], ["Pt", "2e", 0, 0.5, 0.5], ["Pt", "2h", 0.5, 0.5, 0.3298], ["Pt", "4i", 0, 0.5, 0.1604]], "relaxed_in": "r²SCAN", "starting_structure": "a calculated one from the Alexandria database"}, "ground_state": {"method": "r²SCAN", "program": "dft", "energy_above_hull_meV_per_atom": 1}, "notes_on_the_results": {"notes": ["By their coarse meshes of k-points, the list's energies can be several meV off.", "Spins are parallel out to 11.73 Å, and opposed in all of the Fe–Fe pairs at 11.77 Å and in none at 12.37 Å. The spins form alternating (001) layers, 11.8 Å apart.", "This is the lowest state found from nine collinear starts. The list's distances and energies, per Fe, are from rougher runs with fewer k-points, on the structure relaxed from parallel spins. With the full k-points, and relaxed only where that promised a gain, this state lies 8.7 meV per Fe below parallel spins. Relaxing this order promised next to no gain, so its structure is the one to which the parallel start relaxed. The list leaves out further states, from +46 up."]}}